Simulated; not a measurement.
{"fragment": "H", "formula": "H", "face": "Ni₂Al₃(10-11)", "about": "Part of a network of reactions for the thermal atomic layer deposition of Ni2Al3 on itself. The slab was cut from the crystal at rev-vdW-DF2's lattice (a = 4.023, c = 4.895 Å), and is 8.5 Å thick, with its lowest 56% of atoms held and Al outermost. In rev-vdW-DF2 it had the lowest surface energy of 27 endings of 9 low-index faces that aren't polar, each in its smallest cell, at chemical potentials midway between those of the film's equilibria with its two neighbouring solids. In rev-vdW-DF2's tests of this slab with Cl, CO and an adatom, a finer k-mesh than the energies' moved an energy of adsorption by up to 0.01 eV (0.9%), a wider cell (where the site was the same) by 0.01 eV (0.9%), and more held layers by 0.04 eV (2.9%), where the percentages are of those energies' mean size.", "method": "Plane-wave PAW DFT. rev-vdW-DF2 made the structures and vibrations, from starts that learned potentials proposed, and r²SCAN+rVV10, optB88-vdW and RPBE are single points on those structures. optB88-vdW is close kin to rev-vdW-DF2, so their agreement shows little, and RPBE has no dispersion, so it binds large fragments too weakly. A star marks what is adsorbed. Each fragment is alone in its cell on a clean face, where a film that grows is crowded and rough. Energies are electronic, with no zero-point energy unless they say so. The slab is Al60Ni30, with its lowest 50 atoms held, in a cell of 1.21 nm² by 22.5 Å, with a dipole correction. Its k-mesh is 2×2 shifted for structures and 3×3 for energies, which are extrapolated from a Gaussian smearing of 0.2 eV. Each energy had a search for lower electronic states. rev-vdW-DF2's also tested for a magnet, and the other methods have spin only where it found one. Free molecules and solids were relaxed in rev-vdW-DF2 too, in cells and meshes of their own, and each method has one cutoff for them and the slab. Atoms count as bonded within 1.22 times the sum of their covalent radii plus 0.1 Å, and hollows of different stacking aren't told apart. Wavenumbers are with the slab held still, so by the reduced mass the stretch of a bond to one of its atoms is too low, by up to about half where that atom is much the lighter.", "search": "The learned potential PET-MAD relaxed 32 starts, which were made by docking it at random sites. Another learned potential relaxed 48 more starts. DFT relaxed 3 of the proposed structures.", "known_errors": ["Against 9 binding energies of H, O and small molecules on Ru, Rh and Ir, derived from measurements, the mean absolute error was 0.33 eV (29% of the mean size) in rev-vdW-DF2, 0.49 (43%) in r²SCAN+rVV10, 0.33 (29%) in optB88-vdW and 0.29 (25%) in RPBE. In rev-vdW-DF2, all of them were too strong. RPBE's error is mostly that of NH₃ and two alkanes, which it binds too weakly or not at all. In rev-vdW-DF2, 7 differences between them of over 0.2 eV (0.61 on average) were 25% off, and 100% had the right sign. So rev-vdW-DF2 missed our pass mark (0.2 eV and 25%, with differences under 50% off and 85% right in sign). Trends between faces are barely tested. No measured case had a halogen, a precursor or a large ligand, or was on Mo or a compound.", "A random 75 early fragments were searched again, about three times as hard and from another seed. In rev-vdW-DF2 that found a state over 0.1 eV lower (3% of a mean formation energy) in 6 of them, by at most 0.8 eV. The larger ones among them had had about 50 to 65 starts on PET-MAD, where later ones have 112."], "formation_energy_eV": {"reaction": "0.5 H2(g) → H*", "rev-vdW-DF2": -0.43, "r²SCAN+rVV10": -0.48, "optB88-vdW": -0.47, "RPBE": -0.36, "range": "0.12 eV, 28% of their mean size (0.05 eV without RPBE)", "signs": "agree"}, "in_rev-vdW-DF2": {"bonded": "H to 1 Al", "bonds_to_the_slab_Å": {"H1–Al(s)": [1.61]}, "bader_charge_e": -0.72, "work_function_eV": {"clean": 3.87, "with_it": 4.05}, "largest_move_of_a_slab_atom_Å": 0.35, "wavenumbers_cm-1": "423 433 1731", "poses_and_their_eV_above_it_on_the_structures_mesh": [["H to 1 Al", 0.0], ["H to 1 Al", 0.37]], "structure_Å": "H1 0.00 0.00 1.86; Al(s) 0.08 0.14 0.25"}, "run_times": ["a search for a fragment's poses with the learned potential PET-MAD (91 atoms): 71 s on 16 vCPUs (Intel Xeon).", "relaxations with a learned potential, and not DFT (91 atoms): 3 s on one shared H100.", "rev-vdW-DF2 relaxation of a slab, 4 runs (90 to 91 atoms): 31 to 284 s each on 16 vCPUs (AMD EPYC, Intel Xeon).", "rev-vdW-DF2 single point on a slab, with a search for lower electronic states, 3 runs (90 to 91 atoms): 27 to 201 s each on 16 vCPUs (AMD EPYC, Intel Xeon).", "r²SCAN+rVV10 single point on a slab, with a search for lower electronic states, 2 runs (90 to 91 atoms): 115 to 371 s each on 16 vCPUs (AMD EPYC, Intel Xeon).", "optB88-vdW single point on a slab, with a search for lower electronic states, 2 runs (90 to 91 atoms): 36 to 38 s each on 16 vCPUs (AMD EPYC).", "RPBE single point on a slab, with a search for lower electronic states, 2 runs (90 to 91 atoms): 39 to 54 s each on 16 vCPUs (AMD EPYC, Intel Xeon).", "rev-vdW-DF2 force constants of an adsorbate by finite differences in the DFT code (91 atoms): 72 s on 16 vCPUs (AMD EPYC)."]}